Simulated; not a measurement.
{"formula": "CaRuIn5", "space_group": "P4/mmm", "property": "orbital make-up of the electronic states", "method": {"name": "r²SCAN, with Löwdin's projections of the states", "program": "our DFT code", "known_error": "In our tests on 61 crystals, our DFT code and VASP agreed within 0.05 eV on a centre and 1 point on a share nine times in ten, but another choice of orbitals often changes a share by 10 to 60% of itself, and typically moves a centre by 0.1 eV, or by 0.3 for an early metal's d and 0.7 for a metal's p."}, "notes": ["Our DFT code projects the states on free atoms' orbitals, made orthogonal by Löwdin's method, and our own script averages over energy, so counts and shares are approximate.", "A shell's centre is the mean energy of the middle 80% of its filled states, over all its element's atoms, and its marks are the means around their 10% and 90% points. Its count includes its share of the bonds, so a formally empty shell has one too.", "Energies are from the Fermi level, and states are counted down to −12 eV, or −17 for In 5s and In 5p. A shell may have gaps between its marks, so its centre is a mean and needn't be a level. Weight in a distant band can pull a mark far out, and the centre too.", "Densities of states are of both spins, and are converged to about 5%, except beside narrow peaks and in dips. Those at the Fermi level are averaged over about 0.1 eV, so beside a steep edge they take in its tail.", "The rest of the states lies in shells that aren't named, such as most elements' outer s, or in no orbital, as between the atoms. Most metals' empty p shells aren't projected on, so their neighbours' counts and shares take in part of that weight.", "The empty d shell of Ca is projected on for the shares, and not for the counts.", "The d shell of Ca is wide enough to take in part of the neighbours' states, so its weight at the Fermi level can be too high.", "These states are calculated without spin–orbit coupling, which would split In 5p."], "values": {"filled_shells": {"Ru 4d": {"electrons_per_atom": 7.6, "centre_eV": -1.74, "lower_mark_eV": -3.7, "upper_mark_eV": -0.6}, "In 5s": {"electrons_per_atom": 1.2, "centre_eV": -5.49, "lower_mark_eV": -8.2, "upper_mark_eV": -2.1}, "In 5p": {"electrons_per_atom": 2.1, "centre_eV": -2.94, "lower_mark_eV": -7.0, "upper_mark_eV": -0.6}}, "states_at_the_fermi_level_per_eV_per_atom": 0.46, "mean_states_per_eV_per_atom_in_ranges_from_the_fermi_level": {"−1.5 to 0 eV": 0.65, "−0.3 to 0 eV": 0.47, "0 to 0.3 eV": 0.42, "0 to 1.5 eV": 0.41}, "shares_at_the_fermi_level_percent": {"In 5p": 44, "Ru 4d": 30, "Ca 3d": 13, "In 5s": 10, "the rest": 3}, "states_at_the_fermi_level_per_eV_per_atom_of_its_element": {"Ca 3d": 0.4, "Ru 4d": 0.96, "In 5s": 0.065, "In 5p": 0.28}}, "structure": {"cell": {"a": 4.66, "c": 7.509}, "sites": [["Ca", "1a", 0, 0, 0], ["Ru", "1b", 0, 0, 0.5], ["In", "1c", 0.5, 0.5, 0], ["In", "4i", 0, 0.5, 0.3037]], "relaxed_in": "r²SCAN", "starting_structure": "a calculated one from the Alexandria database"}, "ground_state": {"method": "r²SCAN", "program": "our DFT code", "energy_above_hull_meV_per_atom": 79, "magnetic_order": "none"}, "notes_on_the_results": {"notes": ["Within 1.5 eV of the Fermi level the density of states, per eV and atom and averaged over about 0.1 eV, is highest (0.82) at −1.15 eV. It stays above half of that from −2.83 to +0.23 eV, which reaches beyond those 1.5 eV. Within 1.5 eV of the Fermi level it is lowest (0.28) at +0.85 eV."]}, "run_times": {"this_property": ["Our DFT code, r²SCAN single point with density of states, 2 runs (7 atoms, 320 k-points, 1,764-point k-mesh for the density of states): 43 to 44 s each on 4 vCPUs (AMD EPYC).", "Of these, the runs added for the analysis of the shells (methods run: r²SCAN) used 2.9 vCPU-minutes.", "Of these, the runs added for the analysis of the Fermi level (methods run: r²SCAN) used 2.9 vCPU-minutes.", "A calculation may also rest on runs that weren't added for it."]}}